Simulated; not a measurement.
{"formula": "Fe4Ir15Pd", "space_group": "P4/mmm", "property": "relaxed structure and formation energy", "method": {"name": "r²SCAN", "program": "our DFT code", "known_error": "On magnetic metals in our tests, it missed measured formation enthalpies by 0.08 eV per atom and volumes by 2% on average. Its competing phases and elements may have used any of our builds. Put on one zero, their energies agreed within 0.13 meV per atom in nine of ten, but about one magnetic run in fifty ended in another state."}, "notes": ["A learned potential took the relaxation's first steps, and DFT finished it. No distortion of lower symmetry was looked for, except any that an order of spins or orbitals brings, so the crystal may be unstable against one.", "The values with spin–orbit coupling rest on a further run, with no atom moved and the spins started along c. All the others leave it out. In our tests on six compounds, our DFT code and VASP differed by 0.01 eV per atom on average in the coupling's effect on the formation energy.", "The hull is built from a list of measured and predicted phases of these elements, in the same method. Most of those were relaxed by a learned potential and then loosely by DFT, which in a few left the potential's cell as it was.", "In our tests the cohesive energies of 22 transition metals missed by 0.4 eV per atom on average, and a compound carries its elements' errors in proportion.", "The states at the Fermi level are averaged over about 0.1 eV.", "A label such as Fe1 counts that element's sites, in the structure's order.", "The formation energy is relative to ferromagnetic bcc Fe, fcc Ir and fcc Pd (ferromagnetic in r²SCAN, unlike the real metal; the moments lower that metal by about 10 meV per Pd atom).", "Our list of phases has no other structure of this formula, so none was compared.", "r²SCAN puts the magnetic metals Cr, Fe and Co too low in energy beside many of their compounds, so one that has been made can seem unstable, most of all where that element is among its competing phases. In our tests, the formation energies of CoSb, Co₂P, Zr₂Co, HfCo₂, FeGe, FeSi and Cr₃Si lay about 0.1 to 0.2 eV per atom above measured ones, but those of Pt's alloys with Cr or Fe (CrPt₃, FePt, FePt₃ and Fe₃Pt) lay about as far below.", "r²SCAN can give a metal moments that are too large, or that the real one lacks, and can choose the wrong order."], "values": {"formation_energy_eV_per_atom": -0.035, "energy_above_hull_meV_per_atom": 65, "cohesive_energy_eV_per_atom": 6.52, "band_gap_eV": 0.0, "states_at_fermi_level_per_eV_per_atom": 0.93, "unenhanced_sommerfeld_coefficient_mJ_per_K2_per_mol_of_atoms": 2.2, "density_g_per_cm3": 19.2, "volume_Å3_per_atom": 13.89, "magnetic_order": "antiferromagnetic", "kind_of_order_is_decided_in_this_method": true, "net_moment_μB_per_formula_unit": 0.0, "formation_energy_with_spin_orbit_eV_per_atom": -0.046, "band_gap_with_spin_orbit_eV": 0.0, "states_at_fermi_level_with_spin_orbit_per_eV_per_atom": 0.96, "dimensions_of_bonding": 3, "is_polar": false, "nearest_neighbours_Å": {"Fe–Ir": 2.66, "Ir–Ir": 2.68, "Ir–Pd": 2.7}, "neighbours": {"Fe1 and Fe2": "12 Ir at 2.66 to 2.71 Å [cuboctahedron]", "Ir1": "4 Pd at 2.70 Å and 8 Ir at 2.74 Å [cuboctahedron]", "Ir2, Ir3, Ir4 and Ir6": "8 Ir at 2.68 to 2.70 Å and 4 Fe at 2.69 to 2.71 Å [cuboctahedron]", "Ir5": "2 Fe at 2.66 Å, 8 Ir (2 at 2.68, 4 at 2.70 and 2 at 2.74 Å) and 2 Pd at 2.74 Å [cuboctahedron]", "Pd": "12 Ir (4 at 2.70 and 8 at 2.74 Å) [cuboctahedron]"}, "shortest_distances_of_other_pairs_Å": {"Fe–Fe": 3.81, "Pd–Pd": 3.82, "Fe–Pd": 3.83}, "lowest_mixture_of_other_formulas": [{"formula": "FeIr7", "space_group": "Fm-3m", "share_of_atoms": 0.752, "formation_energy_eV_per_atom": -0.071, "structure_is_from": "Alexandria"}, {"formula": "FeIr", "space_group": "Pm-3m", "share_of_atoms": 0.183, "formation_energy_eV_per_atom": -0.2, "structure_is_by_analogy": true}, {"formula": "Fe2Pd7", "space_group": "Fmmm", "share_of_atoms": 0.064, "formation_energy_eV_per_atom": -0.157, "structure_is_by_analogy": true}], "energy_above_that_mixture_meV_per_atom": 65}, "structure": {"cell": {"a": 3.815, "c": 19.087}, "sites": [["Fe", "2g", 0, 0, 0.2004], ["Fe", "2g", 0, 0, 0.4002], ["Ir", "1c", 0.5, 0.5, 0], ["Ir", "2e", 0, 0.5, 0.5], ["Ir", "2h", 0.5, 0.5, 0.202], ["Ir", "2h", 0.5, 0.5, 0.4006], ["Ir", "4i", 0, 0.5, 0.1031], ["Ir", "4i", 0, 0.5, 0.3011], ["Pd", "1a", 0, 0, 0]], "relaxed_in": "r²SCAN", "before_relaxation": {"source": "a calculated one from the Alexandria database", "space_group": "P4/mmm", "cell": {"a": 3.839, "c": 19.155}, "sites": [["Fe", "2g", 0, 0, 0.2012], ["Fe", "2g", 0, 0, 0.3994], ["Ir", "1c", 0.5, 0.5, 0], ["Ir", "2e", 0, 0.5, 0.5], ["Ir", "2h", 0.5, 0.5, 0.2018], ["Ir", "2h", 0.5, 0.5, 0.4005], ["Ir", "4i", 0, 0.5, 0.1041], ["Ir", "4i", 0, 0.5, 0.3014], ["Pd", "1a", 0, 0, 0]]}}, "run_times": {"relaxation_and_ground_state": ["The learned potential PET-OMat, first guess at the structure, which DFT may not use (20 atoms): 6 s on 4 vCPUs (AMD EPYC).", "Our DFT code, r²SCAN single point, 8 runs (20 atoms): from 35 s (128 k-points, light settings) to 2.6 min (128 k-points, spin-polarised, light settings) on 4 vCPUs (Intel Xeon), summing to 12 min.", "Our DFT code, r²SCAN single point, 27 runs (spin-polarised): from 16 s (40 atoms, 81 k-points, light settings) to 6.2 min (40 atoms, 392 k-points) on 16 vCPUs, summing to 29 min.", "Our DFT code, r²SCAN relaxation, 4 runs (spin-polarised): from 44 s (40 atoms, 64 k-points, 4 steps) to 7.7 min (40 atoms, 392 k-points, 3 steps) on 16 vCPUs, summing to 13 min.", "Our DFT code, r²SCAN single point with band energies (40 atoms, 392 k-points, bands at 118 k-points, spin-polarised): 8.1 min on 16 vCPUs (Intel Xeon).", "Our DFT code, r²SCAN single point with density of states (40 atoms, 32 k-points, 256-point k-mesh for the density of states, spin-polarised): 2.7 min on 16 vCPUs (Intel Xeon).", "Our DFT code, r²SCAN+SOC single point with density of states (40 atoms, 32 k-points, 256-point k-mesh for the density of states): 9.2 min on 16 vCPUs (Intel Xeon).", "Together these used 17 vCPU-hours."]}}